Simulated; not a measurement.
{"series": "Knocking atoms off a monolayer of MoS₂, then modified (added H: 2 in the cell, or 1.4 per nm²), along the normal", "what_changes": "the kicked atoms", "about": "These values are gathered from the members' own records, and the series may have further members that aren't given here. A pair of members is compared in the methods that have both. The methods disagree on it if two put it in opposite orders, each by more than any stated margin, and it's otherwise too close to tell if one is within that margin. Signs are counted likewise. A percentage is null where the mean size is within the margin. Agreement between methods doesn't show that they're right.", "quantities": [{"quantity": "the least kick that takes it off, in eV", "methods_and_checks": ["Molecular dynamics in r²SCAN in VASP, on few k-points, with each threshold found to within 3%. Where surfaces are compared, each has one site, chosen for its few bonds to the host, and beside a foreign atom if any is. It needn't be the easiest site. A group's atoms all get the same velocity, and the threshold for a recoil of just one of them could be quite different. A sample was searched again in other functionals. Three thresholds in r²SCAN were checked against electron-beam damage. A threshold's largest part is the energy to free an atom, which was checked by 24 elements' cohesive energies, without zero-point or spin–orbit terms. In r²SCAN those are a mean of 0.36 eV (6%) off, and the differences between elements 0.51 eV (25%), of which 94% have the right sign. The three thresholds meet the marks that were set beforehand, and those differences miss theirs, of 20%. Neither check has a surface of this sort, so it's unchecked."], "members": [{"member": "H from atom 48, with 1 bond to S", "r²SCAN": 1.19}, {"member": "SH from atom 45, with 3 bonds to Mo", "r²SCAN": 3.34}]}, {"quantity": "the frozen removal energy, in eV", "methods_and_checks": ["In VASP, on few k-points. The energy to take the kicked atoms far away with every atom frozen, theirs and the slab's, as single points on the r²SCAN structure. The slab and the free atoms are each neutral, and each the lowest that a few starting spins led to. The other methods start from r²SCAN's electronic states, and only rVV10 has long-range dispersion. Nothing relaxes, so it's more than a desorption energy. It can't be measured."], "members": [{"member": "H from atom 48, with 1 bond to S", "r²SCAN": 1.14, "r²SCAN+rVV10": 1.18, "PBEsol": 1.34, "RPBE": 1.04, "HSE06": 1.09}, {"member": "SH from atom 45, with 3 bonds to Mo", "r²SCAN": 3.01, "r²SCAN+rVV10": 3.26, "PBEsol": 3.66, "RPBE": 2.42, "HSE06": 2.97}], "agreement": {"margin": 0.1, "all methods": {"on_each_member's_sign": {"agree": 2, "disagree": 0}, "on_each_pair's_order": {"agree": 1, "disagree": 0}}, "r²SCAN+rVV10 against r²SCAN": {"on_each_member's_sign": {"agree": 2, "disagree": 0}, "on_each_pair's_order": {"agree": 1, "disagree": 0}, "mean_difference": 0.145, "mean_absolute_difference_as_percent_of_the_mean_size": 7.0, "mean_absolute_difference_in_changes_between_members_as_percent_of_their_mean_size": 11.2}, "PBEsol against r²SCAN": {"on_each_member's_sign": {"agree": 2, "disagree": 0}, "on_each_pair's_order": {"agree": 1, "disagree": 0}, "mean_difference": 0.425, "mean_absolute_difference_as_percent_of_the_mean_size": 20.5, "mean_absolute_difference_in_changes_between_members_as_percent_of_their_mean_size": 24.1}, "RPBE against r²SCAN": {"on_each_member's_sign": {"agree": 2, "disagree": 0}, "on_each_pair's_order": {"agree": 1, "disagree": 0}, "mean_difference": -0.345, "mean_absolute_difference_as_percent_of_the_mean_size": 16.6, "mean_absolute_difference_in_changes_between_members_as_percent_of_their_mean_size": 26.2}, "HSE06 against r²SCAN": {"on_each_member's_sign": {"agree": 2, "disagree": 0}, "on_each_pair's_order": {"agree": 1, "disagree": 0}, "mean_difference": -0.045, "mean_absolute_difference_as_percent_of_the_mean_size": 2.2, "mean_absolute_difference_in_changes_between_members_as_percent_of_their_mean_size": 0.5}}}]}